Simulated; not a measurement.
{"formula": "Zr2NiZn3", "space_group": "P6_3/mmc", "property": "electric field gradients and quadrupole couplings", "method": {"name": "r²SCAN", "program": "our DFT code", "known_error": "In our tests on 74 crystals, none a known magnet or with a U, 83 quadrupole couplings lay typically 10% from the measured ones, but small ones can be far off, and in four salts with nearly degenerate d orbitals Fe's Mössbauer splittings were mostly 1.6 to 3 times too large."}, "notes": ["The gradients are for atoms at rest. Vzz is the tensor's principal value of largest size. A coupling is the size of eQVzz/h, for the isotope's tabulated quadrupole moment Q (Stone, IAEA, INDC(NDS)-0833, 2021).", "The gradient at Ni is less sure than the known error says. In our repeats of gradients over 0.3 × 10²¹ V/m² that passed our other checks, our DFT code's and VASP's sizes differed by over a quarter at 17 of 48 sites of Ni and 12 of 44 of Ir, against 4% of all others.", "The gradients are those of the magnetic state, whose order, uneven filling of the orbitals or slight distortion can give a site a gradient or an asymmetry that the structure's symmetry forbids. Where it makes a site's atoms differ, the largest is given. An NQR line leaves out the hyperfine field of that order, which would split it.", "The remaining notes are on the crystal's structure and ground state.", "r²SCAN can give a metal moments that are too large, or that the real one lacks, and can choose the wrong order."], "caution": "Some of these results are doubtful; see the notes after them.", "structure": {"cell": {"a": 5.135, "c": 8.311}, "sites": [["Zr", "4f", "1/3", "2/3", 0.0591], ["Ni", "2a", 0, 0, 0], ["Zn", "6h", 0.8344, 0.6688, 0.25]], "relaxed_in": "r²SCAN", "starting_structure": "a calculated one from the Alexandria database"}, "values": {"sites": {"Zr": {"Vzz_1e21_V_per_m2": 4.09, "asymmetry": 0.0, "isotope": "91Zr", "quadrupole_coupling_size_MHz": 17.4, "highest_NQR_line_MHz": 5.22}, "Ni": {"Vzz_1e21_V_per_m2": -0.49, "asymmetry": 0.0, "isotope": "61Ni", "quadrupole_coupling_size_MHz": 1.94, "highest_NQR_line_MHz": 0.969}, "Zn": {"Vzz_1e21_V_per_m2": 2.67, "asymmetry": 0.83, "Vzz_axis": "at right angles to c", "isotope": "67Zn", "quadrupole_coupling_size_MHz": 7.87, "highest_NQR_line_MHz": 2.14}}}, "ground_state": {"method": "r²SCAN", "program": "our DFT code", "energy_above_hull_meV_per_atom": 59, "magnetic_order": "ferromagnetic"}, "notes_on_the_results": {"notes": ["At Zr and Ni, a coarser mesh of k-points may change the gradient by up to a quarter, or by 0.04 × 10²¹ V/m² where it is small.", "Where the asymmetry is near 1, Vzz's sign and axis say little."]}, "run_times": {"this_property": ["Our DFT code, r²SCAN single point with electric field gradients, 2 runs (12 atoms, spin-polarised): 35 s (600 k-points) and 60 s (1,176 k-points) on 16 vCPUs (AMD EPYC)."]}}